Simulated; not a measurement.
{"formula": "LaAgTeS", "space_group": "R-3m", "property": "Seebeck coefficient against doping and temperature", "of": {"carriers": "holes"}, "method": {"name": "Boltzmann equation at a constant relaxation time, on r²SCAN's bands with spin–orbit coupling and without rVV10", "program": "The DFT code and BoltzTraP2 26.3.1", "known_error": "In our only tests with gaps over 1 eV in r²SCAN, on three oxides and TiCoSb, whose gaps reach 2.2 eV, it fell short of all 14 measured coefficients, typically by a third. Our checks add no k-points between the lines that a note describes, so a value can occasionally be off by several times what they show, above all where many bands cross near an edge, as in a supercell."}, "notes": ["Each mass is that of one parabolic band with as many holes and the same conductivity or Seebeck coefficient.", "The values without an axis are for grains of all orientations side by side.", "While one sign of carrier conducts, the coefficient depends on how the relaxation time changes with energy, and not on its length. The second set of values has scattering in proportion to the density of states, which in doped crystals missed measurements by more, nearly always falling short, and sometimes had the wrong sign.", "Doping only moves the Fermi level in the static crystal's bands, which is crude at 10²¹ per cm³. Phonon drag and polarons are left out, and whether the crystal can be so doped or so heated isn't calculated.", "The remaining notes are on the crystal's structure and ground state.", "r²SCAN+rVV10 puts Cu's and Ag's filled d levels too high, so such a compound's gap is typically 0.6 to 1.1 eV too narrow, and can close.", "With spin–orbit coupling a gap in r²SCAN+rVV10 is usually too narrow, so it needn't be nearer the real one than the gap without."], "caution": "Some of these results are doubtful; see the notes after them.", "values": {"net_doping_per_cm3": [1e+18, 1e+19, 1e+20, 1e+21], "seebeck_coefficient_microvolt_per_K": {"300 K": [499, 302, 118, 43], "600 K": [585, 387, 198, 85], "900 K": [652, 454, 263, 123]}, "seebeck_coefficient_with_scattering_by_density_of_states_microvolt_per_K": {"300 K": [457, 262, 87, 6], "600 K": [534, 336, 144, 24], "900 K": [584, 386, 192, 50]}, "seebeck_coefficient_by_axis_microvolt_per_K": {"a": {"300 K": [500, 304, 118, 44], "600 K": [585, 388, 198, 84], "900 K": [651, 453, 262, 121]}, "c": {"300 K": [465, 269, 94, 20], "600 K": [569, 373, 194, 111], "900 K": [665, 468, 284, 169]}}, "conductivity_over_relaxation_time_1e18_per_ohm_m_s": {"300 K": [0.03, 0.3, 2.7, 16], "600 K": [0.024, 0.24, 2.2, 15], "900 K": [0.02, 0.2, 1.9, 15]}, "conductivity_over_relaxation_time_by_axis_1e18_per_ohm_m_s": {"a": {"300 K": [0.043, 0.43, 3.9, 23], "600 K": [0.035, 0.35, 3.3, 22], "900 K": [0.029, 0.29, 2.8, 22]}, "c": {"300 K": [0.0042, 0.04, 0.29, 1.7], "600 K": [0.0027, 0.027, 0.23, 1.7], "900 K": [0.0023, 0.022, 0.21, 1.9]}}, "undoped_seebeck_coefficient_microvolt_per_K": {"900 K": -38}, "undoped_seebeck_coefficient_with_scattering_by_density_of_states_microvolt_per_K": {"900 K": 404}, "undoped_seebeck_coefficient_by_axis_microvolt_per_K": {"a": {"900 K": 57}, "c": {"900 K": -802}}, "undoped_conductivity_over_relaxation_time_1e18_per_ohm_m_s": {"900 K": 0.00017}, "undoped_conductivity_over_relaxation_time_by_axis_1e18_per_ohm_m_s": {"a": {"900 K": 0.00022}, "c": {"900 K": 5.5e-05}}, "undoped_carriers_of_each_sign_per_cm3": {"900 K": 4100000000000000.0}, "fermi_level_below_the_valence_band_top_eV": {"300 K": [-0.09, -0.03, 0.06, 0.27], "600 K": [-0.23, -0.11, 0.02, 0.25], "900 K": [-0.41, -0.23, -0.04, 0.23]}, "conductivity_mass_in_electron_masses": {"300 K": [0.94, 0.94, 1.0, 1.8], "600 K": [1.2, 1.2, 1.3, 1.8], "900 K": [1.4, 1.4, 1.5, 1.9]}, "seebeck_mass_in_electron_masses": {"300 K": [1.0, 1.0, 0.95, 1.4], "600 K": [1.0, 1.0, 1.0, 1.5], "900 K": [1.1, 1.1, 1.2, 1.5]}, "highest_power_factor_over_relaxation_time_1e10_W_per_m_K2_s": {"300 K": 4.1, "600 K": 11, "900 K": 23}, "doping_at_that_power_factor_per_cm3": {"300 K": 5e+19, "600 K": 1e+21, "900 K": 1e+21}, "seebeck_coefficient_at_that_power_factor_microvolt_per_K": {"300 K": 167, "600 K": 85, "900 K": 123}, "with_a_coefficient_of_at_least_100_microvolt_per_K": {"highest_power_factor_over_relaxation_time_1e10_W_per_m_K2_s": {"600 K": 10}, "doping_at_that_power_factor_per_cm3": {"600 K": 6e+20}, "seebeck_coefficient_at_that_power_factor_microvolt_per_K": {"600 K": 101}}, "gap_of_these_bands_eV": 1.75}, "structure": {"cell": {"a": 4.676, "c": 35.118}, "sites": [["Ag", "6c", 0, 0, 0.1928], ["La", "6c", 0, 0, 0.3861], ["Te", "6c", 0, 0, 0.1115], ["S", "6c", 0, 0, 0.3034]], "relaxed_in": "r²SCAN+rVV10", "starting_structure": "a calculated one from the Alexandria database"}, "ground_state": {"method": "r²SCAN+rVV10", "program": "dft", "energy_above_hull_meV_per_atom": 14, "magnetic_order": "none"}, "notes_on_the_results": {"notes": ["The bands have a gap of 1.75 eV, against a gap of 1.94 eV without spin–orbit coupling. r²SCAN puts empty f bands too low and filled ones too high, so these results would be unreliable if the narrow f bands of La lay near a band edge, which this calculation doesn't tell.", "Within 0.3 eV of their top, the valence bands have maxima at the zone-boundary point k = (0, 0, 1.5) (one valley) and at Γ (one valley, 0.19 eV lower). Here k is in the reciprocal axes of the conventional cell. Valleys with a barrier of under 15 meV between them count as one. Where two bands cross, the interpolation can make the crossing look like a valley.", "The sums count the calculated bands' states within 1.2 eV of the band edges, with BoltzTraP2's limit on the Fermi function's argument (fd._FD_XMAX) set to 60. For the second set, our script finds the mean squared velocity at each energy in bins of 0.005 meV, on up to eight randomly shifted k-meshes.", "BoltzTraP2 interpolated the bands from 449 k-points that symmetry leaves distinct, and misses further points near the edges by about 1 meV. The crystal's lattice planes lie up to 11.7 Å apart, so each k-point near a band edge was put on a line of 16 across the zone, at right angles to those planes. As a check, the sums were repeated with lines of half as many, and with a Fourier series that is smoother from one line to the next, each time with other random shifts. That changes the given tables of Seebeck coefficients and conductivities by 1% or less, with a coefficient's size taken as at least 86 μV/K and at most 500.", "The undoped values hang on the gap, and the coefficient above all on the assumption that electrons and holes have the same relaxation time. At 900 K the two sets disagree even in its sign, so the bands alone don't settle it. At 900 K they hold only for a perfect crystal, since a real one's defects can outnumber so few carriers. At 300 and 600 K so few carriers cross the gap that they aren't given.", "The highest power factor is sought among the dopings of 10¹⁷ to 10²¹ per cm³ that give the coefficient the carriers' own sign, and leave the Fermi level within 0.5 eV of the gap. At 600 and 900 K it is still rising at one of those limits. At 600 K its coefficient is under 100 μV/K in size, so the carriers' own conduction of heat would leave a poor thermoelectric."]}, "run_times": {"this_property": ["r²SCAN single point, 2 runs (8 atoms): 5 s (49 k-points) and 10 s (242 k-points) on 4 vCPUs (AMD EPYC).", "r²SCAN single point with band energies, 6 runs (8 atoms, 49 k-points): from 6 s (bands at 6 k-points) to 9 s (bands at 57 k-points) on 4 vCPUs (AMD EPYC), summing to 44 s.", "r²SCAN+SOC single point with band energies, 2 runs (8 atoms, 49 k-points): 10 s (bands at 32 k-points) and 34 s (bands at 90 k-points) on 16 vCPUs (Intel Xeon).", "r²SCAN+SOC single point with band energies, 2 runs (8 atoms, 49 k-points): 3.8 min (bands at 186 k-points) and 4.2 min (bands at 187 k-points) on 4 vCPUs (Intel Xeon).", "BoltzTraP2, band interpolation and Boltzmann transport, 3 runs (8 atoms, 13 bands): from 24 s (229 irreducible k-points) to 36 s (449 irreducible k-points) on 4 vCPUs (AMD EPYC), summing to 89 s.", "BoltzTraP2, band interpolation and search for valleys (8 atoms, 13 bands, 82 irreducible k-points): 2 s on 4 vCPUs (Intel Xeon).", "Together these used 54 vCPU-minutes."]}}